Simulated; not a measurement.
{"subject": "Diffusion of Zn along the coincidence interface of Ir(111) with β-Si3N4(0001)", "series": ["Solutes and the host's own atoms diffusing along the coincidence interface of Ir(111) with β-Si3N4(0001), in which the moving element changes", "Diffusion of Zn along interfaces of Ir (fcc), in which the liner or cap changes"], "method": "Plane-wave PAW r²SCAN, at a cutoff of 570 eV, with no spin–orbit coupling, zero-point energy, tunnelling or entropy. The periodic cell has 293 sites and one defect, 13.6 Å from its images. Its size is fixed, as are the atoms at its second interface, 10.9 Å away through the Ir and 12.0 Å on the other side. The perfect crystal's cell has 108 sites, and meshes that are about as dense. A learned potential proposed the defect's forms and the hops between them, some of several atoms at once, from 4.4 Å into the Ir, where heights are negative, to 1.0 Å beyond the interface. The guest wasn't tried on the sites of the Si3N4 or inside that, where it may lie lower. An optimiser of ours then relaxed on r²SCAN's forces the forms that might be lowest, and the forms and saddles of the lowest routes, aiming at 0.03 eV/Å, on 2 k-points and with a Gaussian smearing of 0.25 eV. Those runs had no spin. It passed by those of the host's hops that the potential, corrected by the case's DFT results, put about 0.3 eV or more under their route's top. For some lesser hop it found only a path that stays under the route's top, and no saddle. Hops in which atoms pass from site to site in a ring round the cell were left out. Each relaxed hop was traced from end to end, in steps that move no atom by more than about 1 Å, so a short one may have no points but its ends and its top. No frequencies were calculated. Each energy is a single point on 16 k-points, with a search for lower electronic states, extrapolated from a smearing of 0.15 eV. There the program solves a few k-points and interpolates to the rest, and the search's trials take a coarser mesh. The other methods are such single points on r²SCAN's deciding structures, on 16 k-points, scaled to their own volume of Ir: PBEsol (480 eV, lengths × 0.9959) and RPBE (480 eV, lengths × 1.011). Lengths, charges and moments are r²SCAN's. A route is a chain of hops that carries Zn on without end, at least partly along the named direction, and its migration barrier is its highest point over that defect's lowest form. A guest and its vacancy or extra atom travel together, within about half the cell's width, so routes on which they part are left out. Each activation energy counts from the lowest state in its own cell, so where the interface binds the mover it can have a higher one than the crystal and still carry more. An activation energy adds the cost of forming that defect from the lowest state of Zn in the same cell, with the host's atoms taken from or given to the perfect crystal.", "known_errors": "In random cases without a gap, a second search, twice as hard and on another potential, changed the easiest direction's value by 0.03 eV on average (2% of the mean value), and by over 0.1 eV in 4 of 32, and the other direction's by 0.02 eV on average (1% of the mean value), and by over 0.1 eV in 3 of 32. In tests, mostly of metals' grain boundaries, a new search in a cell of about twice the area changed the easiest direction's value by 0.15 eV on average (8% of the mean value), and by over 0.1 eV in 7 of 12, and the other direction's by 0.13 eV on average (6% of the mean value), and by over 0.1 eV in 3 of 11. One ordered boundary or interface at 0 K isn't a real one, which is more disordered and has many routes.", "lab_check": "This sort missed its lab check, of activation energies along wires' interfaces. Differences between liners or caps were off by 0.39 eV, or 128% of their measured size. Real liners and caps are often amorphous, and ours are crystals.", "clean_interface": {"method": "r²SCAN", "surface_cells_of_wire_and_partner": [25, 3], "angle_between_their_shortest_lattice_vectors_deg": 30.0, "wire_strain_percent": 0, "partner_principal_strains_percent": [3.2, 3.2], "wire_thickness_A": 10.9, "partner_thickness_A": 12.0, "wire_atoms_in_a_full_layer": 25, "wire_atoms_added_at_the_interface": 0, "wires_outer_layers": [{"atoms": 25, "spacing_from_the_partners_first_layer_A": 2.03}], "pairs_across_the_interface": {"Ir-N": {"shortest_A": 2.04, "within_2.54_A": {"pairs_per_nm2": 9.4, "mean_A": 2.15}}, "Ir-Si": {"shortest_A": 2.26, "within_3.02_A": {"pairs_per_nm2": 13.7, "mean_A": 2.55}}}, "work_of_parting_one_layer_within_the_wire_J_m2": 4.24, "found_by": "learned potentials' searches over translations and the number of the wire's atoms, with the lowest forms relaxed in r²SCAN. The orientation and termination were chosen, and the interface was kept sharp."}, "in_the_perfect_crystal": [{"defect": "Zn on a site", "searched": {"PET-MAD": {"starts": 5, "forms": 1}, "r²SCAN": {"forms": 1}}, "forms": [{"form": "A", "Zn": {"neighbours_A": {"Ir": [2.72, 2.72, 2.72, 2.72, 2.72, 2.72, 2.72, 2.72, 2.72, 2.72, 2.72, 2.72]}, "next_atom_beyond_those_A": 3.83, "Voronoi_volume_A3": 14.3, "from_the_nearest_Ir_site_A": 0.0, "Bader_charge_e": 0.7}, "over_the_lowest_form_eV": {"r²SCAN": 0.0}}], "lowest_form_over_the_lowest_state_of_Zn_here_eV": {"r²SCAN": 0.0, "PBEsol": 0.0, "RPBE": 0.0}}, {"defect": "Zn in place of Ir, with one Ir vacancy", "searched": {"PET-MAD": {"starts": 20, "forms": 5, "paths": 12}, "r²SCAN": {"forms": 4, "paths": 2, "further_tops_looked_at": 1}}, "forms": [{"form": "A", "Zn": {"neighbours_A": {"Ir": [2.71, 2.71, 2.71, 2.71, 2.72, 2.72, 2.73, 2.74, 2.74, 2.74, 2.75, 2.78]}, "next_atom_beyond_those_A": 3.8, "Voronoi_volume_A3": 14.4, "from_the_nearest_Ir_site_A": 0.03, "Bader_charge_e": 0.71}, "emptiest_Ir_site_before_it_was_emptied": {"neighbours_A": {"Ir": [2.72, 2.72, 2.72, 2.72, 2.72, 2.72, 2.72, 2.72, 2.72, 2.72, 2.72, 2.72]}, "next_atom_beyond_those_A": 3.84, "Voronoi_volume_A3": 14.2}, "nearest_atom_to_that_site_now_A": 2.65, "Zn_to_that_A": 5.4, "over_the_lowest_form_eV": {"r²SCAN": 0.0}}, {"form": "B", "Zn": {"neighbours_A": {"Ir": [2.66, 2.66, 2.66, 2.66, 2.71, 2.71, 2.79, 2.79, 2.79, 2.79, 2.85]}, "next_atom_beyond_those_A": 3.7, "Voronoi_volume_A3": 15.7, "from_the_nearest_Ir_site_A": 0.14, "Bader_charge_e": 0.67}, "emptiest_Ir_site_before_it_was_emptied": {"neighbours_A": {"Ir": [2.72, 2.72, 2.72, 2.72, 2.72, 2.72, 2.72, 2.72, 2.72, 2.72, 2.72, 2.72]}, "next_atom_beyond_those_A": 3.84, "Voronoi_volume_A3": 14.2}, "nearest_atom_to_that_site_now_A": 2.58, "Zn_to_that_A": 2.58, "over_the_lowest_form_eV": {"r²SCAN": 0.04}}, {"form": "C", "Zn": {"neighbours_A": {"Ir": [2.71, 2.71, 2.72, 2.72, 2.72, 2.72, 2.73, 2.73, 2.73, 2.73, 2.74, 2.74]}, "next_atom_beyond_those_A": 3.83, "Voronoi_volume_A3": 14.3, "from_the_nearest_Ir_site_A": 0.01, "Bader_charge_e": 0.69}, "emptiest_Ir_site_before_it_was_emptied": {"neighbours_A": {"Ir": [2.72, 2.72, 2.72, 2.72, 2.72, 2.72, 2.72, 2.72, 2.72, 2.72, 2.72, 2.72]}, "next_atom_beyond_those_A": 3.84, "Voronoi_volume_A3": 14.2}, "nearest_atom_to_that_site_now_A": 2.67, "Zn_to_that_A": 4.71, "over_the_lowest_form_eV": {"r²SCAN": 0.06}}], "lowest_form_over_the_lowest_state_of_Zn_here_eV": {"r²SCAN": 1.63, "PBEsol": 1.88, "RPBE": 1.54}, "main_hops": [{"hop": 1, "between_forms": ["B", "B"], "atoms_that_move_A": [["Zn", 2.44]], "Zn_at_the_top": {"neighbours_A": {"Ir": [2.44, 2.44, 2.44, 2.44]}, "next_atom_beyond_those_A": 2.99, "Voronoi_volume_A3": 17.7, "Bader_charge_e": 0.65}, "top_over_its_two_ends_eV": {"r²SCAN": [0.55, 0.55]}, "top_over_the_lowest_form_eV": {"r²SCAN": 0.59}}, {"hop": 2, "between_forms": ["B", "B"], "atoms_that_move_A": [["Ir", 2.71]], "Ir_at_the_top": {"neighbours_A": {"Ir": [2.46, 2.5, 2.52, 2.84, 2.84, 3.0, 3.01], "Zn": [2.46]}, "next_atom_beyond_those_A": 3.54, "Voronoi_volume_A3": 17.8, "Bader_charge_e": -0.02}, "top_over_its_two_ends_eV": {"r²SCAN": [2.43, 2.43]}, "top_over_the_lowest_form_eV": {"r²SCAN": 2.48}}], "lowest_route_in_any_direction": {"hops_in_a_repeat": 4, "repeat_A": 2.72, "highest_hop": 2, "migration_barrier_eV": {"r²SCAN": 2.48, "PBEsol": 2.56, "RPBE": 2.33}}}, {"defect": "Zn as an interstitial, or on a site beside an interstitial Ir atom", "not_calculated": "The learned potential put this defect's forms, and any routes that it found, over 1 eV above another's."}], "at_the_interface": [{"defect": "Zn on a site", "searched": {"PET-MAD": {"starts": 66, "forms": 50}, "r²SCAN": {"forms": 4}}, "forms": [{"form": "A", "Zn": {"height_A": -0.99, "neighbours_A": {"Ir": [2.56, 2.56, 2.72, 2.75, 2.76, 2.78, 2.79, 2.8, 2.82], "N": [3.05]}, "next_atom_beyond_those_A": 3.23, "Voronoi_volume_A3": 16.4, "from_the_nearest_Ir_site_A": 0.12, "Bader_charge_e": 0.67}, "over_the_lowest_form_eV": {"r²SCAN": 0.0}}, {"form": "B", "Zn": {"height_A": -0.93, "neighbours_A": {"Ir": [2.58, 2.6, 2.75, 2.76, 2.76, 2.78, 2.82, 2.82, 2.87], "N": [2.98]}, "next_atom_beyond_those_A": 3.3, "Voronoi_volume_A3": 16.9, "from_the_nearest_Ir_site_A": 0.18, "Bader_charge_e": 0.65}, "over_the_lowest_form_eV": {"r²SCAN": 0.08}}], "lowest_form_over_the_lowest_state_of_Zn_here_eV": {"r²SCAN": 0.0, "PBEsol": 0.0, "RPBE": 0.0}}, {"defect": "Zn in place of Ir, with one Ir vacancy", "searched": {"PET-MAD": {"starts": 422, "forms": 447, "paths": 732}, "r²SCAN": {"forms": 53, "paths": 16, "further_tops_looked_at": 10}}, "forms": [{"form": "A", "Zn": {"height_A": -0.96, "neighbours_A": {"Ir": [2.57, 2.61, 2.64, 2.65, 2.76, 2.79, 2.8, 2.82], "N": [2.68], "Si": [2.96]}, "next_atom_beyond_those_A": 3.34, "Voronoi_volume_A3": 16.8, "from_the_nearest_Ir_site_A": 0.2, "Bader_charge_e": 0.67}, "emptiest_Ir_site_before_it_was_emptied": {"height_A": -1.27, "neighbours_A": {"Si": [2.26], "Ir": [2.55, 2.6, 2.64, 2.66, 2.67, 2.67, 2.68, 2.74, 2.85], "N": [2.89, 2.95]}, "next_atom_beyond_those_A": 3.65, "Voronoi_volume_A3": 13.4}, "nearest_atom_to_that_site_now_A": 2.06, "Zn_to_that_A": 2.66, "over_the_lowest_form_eV": {"r²SCAN": 0.0}}, {"form": "B", "Zn": {"height_A": -0.98, "neighbours_A": {"N": [2.05]}, "next_atom_beyond_those_A": 2.48, "Voronoi_volume_A3": 14.8, "from_the_nearest_Ir_site_A": 0.15, "Bader_charge_e": 0.72}, "emptiest_Ir_site_before_it_was_emptied": {"height_A": -3.3, "neighbours_A": {"Ir": [2.55, 2.66, 2.67, 2.67, 2.69, 2.71, 2.73, 2.73, 2.73, 2.74, 2.79, 2.81]}, "next_atom_beyond_those_A": 3.78, "Voronoi_volume_A3": 14.0}, "nearest_atom_to_that_site_now_A": 2.22, "Zn_to_that_A": 2.83, "over_the_lowest_form_eV": {"r²SCAN": 1.6}}, {"form": "C", "Zn": {"height_A": -0.75, "neighbours_A": {"N": [2.09]}, "next_atom_beyond_those_A": 2.67, "Voronoi_volume_A3": 15.5, "from_the_nearest_Ir_site_A": 0.16, "Bader_charge_e": 0.76}, "emptiest_Ir_site_before_it_was_emptied": {"height_A": -3.3, "neighbours_A": {"Ir": [2.63, 2.65, 2.68, 2.68, 2.69, 2.69, 2.7, 2.71, 2.71, 2.71, 2.79, 2.86]}, "next_atom_beyond_those_A": 3.8, "Voronoi_volume_A3": 14.0}, "nearest_atom_to_that_site_now_A": 2.48, "Zn_to_that_A": 3.01, "over_the_lowest_form_eV": {"r²SCAN": 1.87}}, {"form": "D", "Zn": {"height_A": -0.77, "neighbours_A": {"N": [2.11]}, "next_atom_beyond_those_A": 2.63, "Voronoi_volume_A3": 15.7, "from_the_nearest_Ir_site_A": 0.13, "Bader_charge_e": 0.76}, "emptiest_Ir_site_before_it_was_emptied": {"height_A": -3.24, "neighbours_A": {"Ir": [2.66, 2.69, 2.7, 2.7, 2.71, 2.71, 2.71, 2.73, 2.73, 2.75, 2.76, 2.8]}, "next_atom_beyond_those_A": 3.81, "Voronoi_volume_A3": 14.2}, "nearest_atom_to_that_site_now_A": 2.57, "Zn_to_that_A": 2.91, "over_the_lowest_form_eV": {"r²SCAN": 1.93}}, {"form": "E", "Zn": {"height_A": -3.35, "neighbours_A": {"Ir": [2.46, 2.6, 2.6, 2.62, 2.68, 2.69, 2.69, 2.76, 2.8, 2.88, 2.9]}, "next_atom_beyond_those_A": 3.67, "Voronoi_volume_A3": 14.6, "from_the_nearest_Ir_site_A": 0.11, "Bader_charge_e": 0.64, "moment_muB": -0.0}, "emptiest_Ir_site_before_it_was_emptied": {"height_A": -1.09, "neighbours_A": {"N": [2.04]}, "next_atom_beyond_those_A": 2.65, "Voronoi_volume_A3": 14.3}, "nearest_atom_to_that_site_now_A": 2.16, "Zn_to_that_A": 2.73, "over_the_lowest_form_eV": {"r²SCAN": 2.31}}], "lowest_form_over_the_lowest_state_of_Zn_here_eV": {"r²SCAN": 0.36, "PBEsol": 0.26, "RPBE": 0.32}, "main_hops": [{"hop": 1, "between_forms": ["E", "B"], "atoms_that_move_A": [["Zn", 2.83]], "Zn_at_the_top": {"height_A": -2.36, "neighbours_A": {"Ir": [2.34, 2.36, 2.45, 2.47]}, "next_atom_beyond_those_A": 2.77, "Voronoi_volume_A3": 17.1, "Bader_charge_e": 0.62, "moment_muB": 0.0}, "top_over_its_two_ends_eV": {"r²SCAN": [0.73, 1.44]}, "top_over_the_lowest_form_eV": {"r²SCAN": 3.04}}, {"hop": 2, "between_forms": ["D", "C"], "atoms_that_move_A": [["Ir", 2.67]], "Ir_at_the_top": {"height_A": -2.86, "neighbours_A": {"Ir": [2.43, 2.54, 2.62, 2.7, 2.73], "Zn": [2.53]}, "next_atom_beyond_those_A": 3.08, "Voronoi_volume_A3": 17.6, "Bader_charge_e": -0.05}, "top_over_its_two_ends_eV": {"r²SCAN": [1.4, 1.46]}, "top_over_the_lowest_form_eV": {"r²SCAN": 3.33}}, {"hop": 3, "between_forms": ["one that isn't listed", "one that isn't listed"], "atoms_that_move_A": [["Ir", 2.7]], "Ir_at_the_top": {"height_A": -1.89, "neighbours_A": {"Ir": [2.53, 2.55, 2.6, 2.66, 2.88, 2.89], "Zn": [2.57], "N": [2.98]}, "next_atom_beyond_those_A": 3.26, "Voronoi_volume_A3": 18.0, "Bader_charge_e": 0.0}, "top_over_the_lowest_form_eV": {"r²SCAN": 3.34}}], "lowest_route_along_[-101]": {"hops_in_a_repeat": 33, "repeat_A": {"[-101]": 6.8, "[1-21]": 11.77}, "highest_hop": 3, "migration_barrier_eV": {"r²SCAN": 3.34, "PBEsol": 3.8, "RPBE": 3.16}}, "lowest_route_along_[1-21]": {"hops_in_a_repeat": 33, "repeat_A": {"[-101]": 6.8, "[1-21]": 11.77}, "highest_hop": 3, "migration_barrier_eV": {"r²SCAN": 3.34, "PBEsol": 3.8, "RPBE": 3.16}}}, {"defect": "Zn as an interstitial, or on a site beside an interstitial Ir atom", "searched": {"PET-MAD": {"starts": 311, "forms": 103, "paths": 291}, "r²SCAN": {"forms": 15, "paths": 9, "further_tops_looked_at": 4}}, "forms": [{"form": "A", "Zn": {"height_A": 1.21, "neighbours_A": {"N": [1.98, 2.0, 2.0]}, "next_atom_beyond_those_A": 2.7, "Voronoi_volume_A3": 13.3, "from_the_nearest_Ir_site_A": 2.59, "Bader_charge_e": 1.09}, "host_atoms_well_off_their_sites": 1, "over_the_lowest_form_eV": {"r²SCAN": 0.0}}, {"form": "B", "Zn": {"height_A": 1.23, "neighbours_A": {"N": [2.0, 2.0, 2.01]}, "next_atom_beyond_those_A": 2.7, "Voronoi_volume_A3": 13.3, "from_the_nearest_Ir_site_A": 2.59, "Bader_charge_e": 1.09}, "over_the_lowest_form_eV": {"r²SCAN": 0.09}}, {"form": "C", "Zn": {"height_A": 0.95, "neighbours_A": {"N": [2.45, 2.7, 2.78, 2.78, 2.89, 3.0], "Ir": [2.47, 2.59, 2.69], "Si": [2.65, 2.67, 2.72, 3.07]}, "next_atom_beyond_those_A": 3.26, "Voronoi_volume_A3": 15.1, "from_the_nearest_Ir_site_A": 2.35, "Bader_charge_e": 0.8}, "over_the_lowest_form_eV": {"r²SCAN": 0.72}}, {"form": "D", "Zn": {"height_A": 0.62, "neighbours_A": {"N": [1.97, 2.03]}, "next_atom_beyond_those_A": 2.37, "Voronoi_volume_A3": 12.1, "from_the_nearest_Ir_site_A": 2.16, "Bader_charge_e": 0.83}, "over_the_lowest_form_eV": {"r²SCAN": 1.4}}], "lowest_form_over_the_lowest_state_of_Zn_here_eV": {"r²SCAN": 0.29, "PBEsol": 0.1, "RPBE": 0.54}, "main_hops": [{"hop": 1, "between_forms": ["one that isn't listed", "C"], "atoms_that_move_A": [["Zn", 5.05]], "Zn_at_the_top": {"height_A": 0.5, "neighbours_A": {"N": [1.85]}, "next_atom_beyond_those_A": 2.25, "Voronoi_volume_A3": 13.6, "Bader_charge_e": 0.62}, "top_over_the_lowest_form_eV": {"r²SCAN": 3.5}}, {"hop": 2, "between_forms": ["D", "C"], "atoms_that_move_A": [["Zn", 5.47]], "Zn_at_the_top": {"height_A": 0.45, "neighbours_A": {"N": [1.83]}, "next_atom_beyond_those_A": 2.2, "Voronoi_volume_A3": 14.1, "Bader_charge_e": 0.67}, "top_over_its_two_ends_eV": {"r²SCAN": [2.21, 2.89]}, "top_over_the_lowest_form_eV": {"r²SCAN": 3.61}}], "lowest_route_along_[-101]": {"hops_in_a_repeat": 7, "repeat_A": {"[-101]": 6.8, "[1-21]": 11.77}, "highest_hop": 2, "migration_barrier_eV": {"r²SCAN": 3.61, "PBEsol": 3.79, "RPBE": 3.21}}, "lowest_route_along_[1-21]": {"hops_in_a_repeat": 7, "repeat_A": {"[-101]": 6.8, "[1-21]": 11.77}, "highest_hop": 2, "migration_barrier_eV": {"r²SCAN": 3.61, "PBEsol": 3.79, "RPBE": 3.21}}}], "result": {"in the perfect crystal": {"carried_in_r²SCAN_by": "Zn in place of Ir, with one Ir vacancy", "activation_energy_eV": {"r²SCAN": 4.11, "PBEsol": 4.43, "RPBE": 3.88}}, "along [-101]": {"carried_in_r²SCAN_by": "Zn in place of Ir, with one Ir vacancy", "activation_energy_eV": {"r²SCAN": 3.7, "PBEsol": 3.89, "RPBE": 3.49}}, "along [1-21]": {"carried_in_r²SCAN_by": "Zn in place of Ir, with one Ir vacancy", "activation_energy_eV": {"r²SCAN": 3.7, "PBEsol": 3.89, "RPBE": 3.49}}, "segregation_energy_eV_negative_if_bound": {"r²SCAN": -0.94, "PBEsol": -0.99, "RPBE": -0.94}, "easiest_top_over_the_lowest_state_in_the_perfect_crystal_eV": {"r²SCAN": 2.76, "PBEsol": 2.9, "RPBE": 2.54}, "easiest_direction_less_the_perfect_crystal_eV": {"r²SCAN": -0.4, "PBEsol": -0.55, "RPBE": -0.39}, "agreement": "The methods agree on the sign. In r²SCAN, PBEsol and RPBE the activation energy is lower along the interface. They span 0.16 eV, or 29% of the largest.", "with_the_segregation_energy_counted": {"about": "That difference plus the segregation energy is the change in the activation energy of the flux of Zn, while it's dilute and in equilibrium with the perfect crystal. A strongly bound one soon fills its sites, and then gains less.", "easiest_direction_less_the_perfect_crystal_eV": {"r²SCAN": -1.34, "PBEsol": -1.53, "RPBE": -1.33}, "agreement": "The methods agree on the sign. In r²SCAN, PBEsol and RPBE that flux has a lower activation energy along the interface. They span 0.20 eV, or 13% of the largest."}, "log10_rates": {"about": "The common logarithm of (kT/h) exp(−E/kT), per second, with that activation energy as E. The prefactor is assumed, and entropies and correlation are left out, so it may be off by a few powers of ten.", "at_100_C": {"easiest direction": {"r²SCAN": -37.1, "PBEsol": -39.6, "RPBE": -34.2, "spread": 5.4}, "perfect crystal": {"r²SCAN": -42.6, "PBEsol": -46.9, "RPBE": -39.5, "spread": 7.4}}, "at_400_C": {"easiest direction": {"r²SCAN": -14.6, "PBEsol": -16.0, "RPBE": -13.0, "spread": 3.0}, "perfect crystal": {"r²SCAN": -17.6, "PBEsol": -20.0, "RPBE": -15.9, "spread": 4.1}}}}, "structures": {"of": "Zn in place of Ir, with one Ir vacancy, at the interface, relaxed in r²SCAN", "cell_A": [[13.5935, 0.0, 0.0], [-6.7967, 11.7723, 0.0], [-0.6622, -0.2067, 22.9038]], "interface_at_z_A": 11.45, "symbols": "Si Si Si N N N N Si Si Si N N N N Si Si Si N N N N Si Si Si N N N N Si Si Si N N N N Si Si Si N N N N Ir Ir Ir Ir Ir Ir Ir Ir Ir Ir Ir Ir Ir Ir Ir Ir Ir Ir Ir Ir Ir Ir Ir Ir Ir Si Si Si N N N N Si Si Si N N N N Si Si Si N N N N Si Si Si N N N N Si Si Si N N N N Si Si Si N N N N Si Si Si N N N N Si Si Si N N N N Si Si Si N N N N Si Si Si N N N N Si Si Si N N N N Si Si Si N N N N Si Si Si N N N N Si Si Si N N N N Si Si Si N N N N Si Si Si N N N N Si Si Si N N N N Si Si Si N N N N Ir Ir Ir Ir Ir Ir Ir Ir Ir Ir Ir Ir Ir Ir Ir Ir Ir Ir Ir Ir Ir Ir Ir Ir Ir Ir Ir Ir Ir Ir Ir Ir Ir Ir Ir Ir Ir Ir Ir Ir Ir Ir Ir Ir Ir Ir Ir Ir Ir Ir Ir Ir Ir Ir Ir Ir Ir Ir Ir Ir Ir Ir Ir Ir Ir Ir Ir Ir Ir Ir Ir Ir Ir Ir Ir Ir Ir Ir Ir Ir Ir Ir Ir Ir Ir Ir Ir Ir Ir Ir Ir Ir Ir Ir Ir Ir Ir Ir Zn", "lowest_form_A": [[5.61, 6.45, 21.14], [5.18, 9.52, 21.12], [2.74, 7.61, 21.11], [4.51, 7.86, 21.19], [11.26, 1.14, 21.0], [6.98, 1.46, 20.96], [1.95, 9.21, 21.02], [-1.27, 10.36, 20.98], [5.24, 1.58, 21.0], [2.8, -0.15, 21.0], [4.52, 0.0, 20.96], [4.64, 4.96, 21.06], [0.15, 5.29, 21.01], [2.03, 1.41, 20.97], [-1.24, 2.53, 21.11], [-1.59, 5.54, 21.11], [9.57, 3.73, 21.11], [-2.28, 3.93, 21.22], [-2.25, 8.92, 20.96], [6.96, 9.41, 21.05], [8.92, 5.37, 21.01], [7.89, 1.44, 22.43], [1.34, 10.04, 22.41], [10.64, 0.28, 22.38], [8.87, -0.08, 22.37], [2.16, 6.59, 22.36], [6.79, 6.45, 22.38], [4.59, 10.53, 22.36], [1.22, 5.18, 22.38], [1.6, 2.21, 22.44], [4.23, 4.0, 22.45], [2.43, 3.82, 22.38], [-4.42, 10.78, 22.41], [-0.33, 10.41, 22.4], [4.72, 2.36, 22.41], [-5.6, 9.54, 22.44], [8.48, 6.34, 22.39], [-2.73, 8.15, 22.43], [-4.55, 8.06, 22.38], [9.01, 2.8, 22.5], [-0.15, 2.51, 22.5], [-2.12, 6.49, 22.5], [-5.7, 11.15, 1.58], [-0.18, 1.79, 1.44], [-1.62, 4.13, 1.64], [-2.97, 6.34, 1.38], [-4.31, 8.73, 1.58], [-3.0, 11.2, 1.44], [2.47, 1.74, 1.69], [0.95, 4.2, 1.37], [-0.32, 6.56, 1.46], [-1.6, 8.89, 1.68], [-0.25, 11.19, 1.43], [5.17, 1.8, 1.44], [3.69, 4.16, 1.59], [2.48, 6.6, 1.52], [1.13, 8.88, 1.57], [2.54, 11.29, 1.57], [7.84, 1.79, 1.68], [6.49, 4.16, 1.58], [5.15, 6.51, 1.66], [3.84, 8.86, 1.64], [5.26, 11.12, 1.53], [10.74, 1.87, 1.39], [9.22, 4.05, 1.47], [7.77, 6.46, 1.53], [6.52, 8.82, 1.66], [5.82, 6.32, 12.47], [5.25, 9.52, 12.42], [3.24, 6.9, 12.5], [4.79, 7.82, 12.47], [11.61, 1.08, 12.5], [6.89, 1.38, 12.48], [2.16, 9.64, 11.98], [-1.06, 10.34, 12.2], [5.23, 1.79, 12.38], [-4.05, 11.5, 12.41], [4.52, 0.08, 12.28], [4.29, 5.4, 12.64], [0.21, 5.39, 12.51], [1.87, 1.23, 12.48], [-1.14, 2.56, 12.49], [-1.51, 5.51, 12.48], [9.42, 3.76, 12.46], [-2.35, 3.86, 12.51], [-2.14, 8.93, 12.28], [7.03, 9.3, 12.34], [9.02, 5.41, 12.51], [8.01, 1.42, 13.77], [1.61, 10.21, 13.66], [10.9, 0.22, 13.78], [9.12, 0.05, 13.69], [2.27, 6.74, 13.92], [6.69, 6.35, 13.94], [4.79, 10.36, 13.87], [1.2, 5.32, 13.87], [1.53, 2.28, 13.81], [3.96, 4.17, 13.86], [2.25, 3.9, 13.76], [-4.48, 10.68, 13.88], [-0.16, 10.32, 13.74], [4.73, 2.59, 13.84], [-5.53, 9.3, 13.78], [8.46, 6.28, 13.86], [-2.7, 8.08, 13.71], [-4.47, 7.9, 13.73], [8.99, 2.88, 13.88], [-0.18, 2.58, 13.93], [-2.02, 6.44, 13.85], [5.61, 6.41, 15.32], [5.28, 9.47, 15.28], [2.78, 7.69, 15.27], [4.56, 7.85, 15.24], [11.36, 1.06, 15.27], [7.03, 1.45, 15.25], [2.06, 9.31, 15.16], [-1.18, 10.34, 15.18], [5.27, 1.65, 15.24], [-4.0, 11.6, 15.27], [4.56, 0.02, 15.18], [4.55, 4.98, 15.31], [0.22, 5.38, 15.31], [2.04, 1.44, 15.27], [-1.21, 2.51, 15.32], [-1.54, 5.57, 15.3], [9.56, 3.75, 15.3], [-2.26, 3.94, 15.27], [-2.21, 8.9, 15.21], [7.05, 9.3, 15.24], [8.89, 5.39, 15.31], [8.03, 1.45, 16.69], [1.56, 10.16, 16.64], [10.84, 0.19, 16.69], [9.08, 0.01, 16.67], [2.25, 6.85, 16.73], [6.58, 6.41, 16.76], [4.78, 10.34, 16.72], [1.23, 5.39, 16.73], [1.55, 2.32, 16.71], [4.04, 4.12, 16.74], [2.27, 3.94, 16.72], [-4.53, 10.74, 16.7], [-0.21, 10.32, 16.65], [4.78, 2.51, 16.7], [-5.56, 9.3, 16.7], [8.36, 6.24, 16.73], [-2.75, 8.06, 16.66], [-4.52, 7.87, 16.69], [9.06, 2.9, 16.74], [-0.22, 2.49, 16.75], [-2.02, 6.44, 16.73], [5.58, 6.43, 18.2], [5.25, 9.48, 18.18], [2.77, 7.68, 18.17], [4.53, 7.86, 18.19], [11.34, 1.05, 18.14], [7.03, 1.46, 18.13], [2.03, 9.3, 18.11], [-1.21, 10.34, 18.1], [5.26, 1.63, 18.13], [-4.03, 11.6, 18.14], [4.54, 0.01, 18.1], [4.55, 4.98, 18.18], [0.22, 5.4, 18.16], [2.02, 1.45, 18.15], [-1.23, 2.5, 18.19], [-1.54, 5.56, 18.18], [9.56, 3.75, 18.18], [-2.27, 3.94, 18.2], [-2.25, 8.9, 18.11], [7.02, 9.32, 18.14], [8.82, 5.37, 18.17], [8.02, 1.45, 19.57], [1.53, 10.14, 19.57], [10.82, 0.2, 19.58], [9.06, 0.0, 19.61], [2.26, 6.81, 19.61], [6.57, 6.43, 19.64], [4.74, 10.35, 19.61], [1.21, 5.38, 19.6], [1.53, 2.32, 19.58], [4.05, 4.12, 19.62], [2.26, 3.94, 19.64], [-4.54, 10.74, 19.57], [-0.23, 10.33, 19.55], [4.76, 2.5, 19.57], [-5.6, 9.32, 19.6], [8.33, 6.23, 19.6], [-2.77, 8.04, 19.56], [-4.55, 7.86, 19.62], [9.05, 2.9, 19.63], [-0.24, 2.48, 19.64], [-2.04, 6.42, 19.63], [-4.34, 10.39, 3.76], [1.07, 0.98, 3.81], [-0.28, 3.35, 3.8], [-1.62, 5.71, 3.81], [-2.98, 8.03, 3.81], [-1.64, 10.46, 3.75], [3.85, 0.97, 3.75], [2.42, 3.34, 3.83], [1.06, 5.7, 3.64], [-0.26, 8.05, 3.79], [1.09, 10.44, 3.74], [6.49, 0.97, 3.75], [5.14, 3.34, 3.75], [3.76, 5.71, 3.78], [2.42, 8.08, 3.78], [3.81, 10.44, 3.79], [9.24, 1.02, 3.84], [7.89, 3.36, 3.79], [6.52, 5.68, 3.79], [5.16, 8.06, 3.83], [6.54, 10.42, 3.8], [11.96, 1.02, 3.65], [10.61, 3.36, 3.8], [9.26, 5.68, 3.65], [7.9, 8.03, 3.77], [-3.01, 9.63, 5.97], [2.42, 0.21, 6.0], [1.06, 2.55, 6.0], [-0.26, 4.91, 5.97], [-1.62, 7.27, 6.0], [-0.29, 9.63, 6.0], [5.15, 0.2, 6.02], [3.8, 2.55, 5.99], [2.43, 4.93, 5.97], [1.1, 7.28, 6.01], [2.43, 9.64, 5.98], [7.86, 0.2, 5.99], [6.52, 2.56, 5.98], [5.14, 4.9, 5.97], [3.78, 7.28, 6.02], [5.16, 9.63, 6.03], [10.61, 0.2, 5.99], [9.24, 2.58, 6.01], [7.87, 4.93, 5.99], [6.51, 7.26, 6.02], [-5.72, 9.63, 5.98], [-0.3, 0.2, 6.01], [-1.65, 2.53, 5.97], [-3.01, 4.93, 5.98], [-4.37, 7.26, 5.96], [-1.66, 8.86, 8.2], [-3.0, 11.17, 8.18], [2.45, 1.75, 8.23], [1.08, 4.14, 8.2], [-0.27, 6.48, 8.16], [1.04, 8.86, 8.19], [-0.3, 11.19, 8.26], [5.18, 1.76, 8.19], [3.78, 4.14, 8.18], [2.39, 6.49, 8.36], [3.75, 8.84, 8.21], [2.42, 11.18, 8.2], [7.9, 1.78, 8.2], [6.52, 4.13, 8.18], [5.13, 6.46, 8.19], [6.49, 8.84, 8.22], [5.14, 11.16, 8.33], [10.62, 1.78, 8.22], [9.24, 4.15, 8.23], [7.88, 6.52, 8.26], [-4.37, 8.83, 8.23], [-5.76, 11.22, 8.21], [-0.29, 1.75, 8.25], [-1.62, 4.14, 8.15], [-3.06, 6.54, 8.22], [3.89, 0.9, 10.32], [2.44, 3.32, 10.34], [0.99, 5.59, 10.55], [2.28, 7.99, 10.67], [0.82, 10.31, 10.58], [6.7, 1.01, 10.4], [5.2, 3.27, 10.41], [3.79, 5.55, 10.49], [5.04, 7.99, 10.34], [3.7, 10.34, 10.63], [9.27, 0.99, 10.33], [7.92, 3.36, 10.43], [6.51, 5.67, 10.38], [7.79, 8.11, 10.51], [6.53, 10.43, 10.52], [11.87, 0.93, 10.48], [10.67, 3.41, 10.42], [9.2, 5.81, 10.5], [-3.0, 8.17, 10.46], [-4.41, 10.43, 10.33], [1.16, 1.03, 10.52], [-0.25, 3.26, 10.4], [-1.68, 5.79, 10.23], [-0.36, 8.02, 10.49]], "top_of_the_easiest_route_A": [[5.61, 6.45, 21.14], [5.18, 9.52, 21.12], [2.74, 7.61, 21.11], [4.51, 7.86, 21.19], [11.26, 1.14, 21.0], [6.98, 1.46, 20.96], [1.95, 9.21, 21.02], [-1.27, 10.36, 20.98], [5.24, 1.58, 21.0], [2.8, -0.15, 21.0], [4.52, 0.0, 20.96], [4.64, 4.96, 21.06], [0.15, 5.29, 21.01], [2.03, 1.41, 20.97], [-1.24, 2.53, 21.11], [-1.59, 5.54, 21.11], [9.57, 3.73, 21.11], [-2.28, 3.93, 21.22], [-2.25, 8.92, 20.96], [6.96, 9.41, 21.05], [8.92, 5.37, 21.01], [7.89, 1.44, 22.43], [1.34, 10.04, 22.41], [10.64, 0.28, 22.38], [8.87, -0.08, 22.37], [2.16, 6.59, 22.36], [6.79, 6.45, 22.38], [4.59, 10.53, 22.36], [1.22, 5.18, 22.38], [1.6, 2.21, 22.44], [4.23, 4.0, 22.45], [2.43, 3.82, 22.38], [-4.42, 10.78, 22.41], [-0.33, 10.41, 22.4], [4.72, 2.36, 22.41], [-5.6, 9.54, 22.44], [8.48, 6.34, 22.39], [-2.73, 8.15, 22.43], [-4.55, 8.06, 22.38], [9.01, 2.8, 22.5], [-0.15, 2.51, 22.5], [-2.12, 6.49, 22.5], [-5.7, 11.15, 1.58], [-0.18, 1.79, 1.44], [-1.62, 4.13, 1.64], [-2.97, 6.34, 1.38], [-4.31, 8.73, 1.58], [-3.0, 11.2, 1.44], [2.47, 1.74, 1.69], [0.95, 4.2, 1.37], [-0.32, 6.56, 1.46], [-1.6, 8.89, 1.68], [-0.25, 11.19, 1.43], [5.17, 1.8, 1.44], [3.69, 4.16, 1.59], [2.48, 6.6, 1.52], [1.13, 8.88, 1.57], [2.54, 11.29, 1.57], [7.84, 1.79, 1.68], [6.49, 4.16, 1.58], [5.15, 6.51, 1.66], [3.84, 8.86, 1.64], [5.26, 11.12, 1.53], [10.74, 1.87, 1.39], [9.22, 4.05, 1.47], [7.77, 6.46, 1.53], [6.52, 8.82, 1.66], [5.81, 6.32, 12.47], [5.26, 9.53, 12.44], [3.25, 6.91, 12.51], [4.8, 7.83, 12.47], [11.67, 1.08, 12.5], [6.85, 1.39, 12.5], [2.17, 9.65, 11.96], [-1.43, 10.42, 12.44], [5.21, 1.87, 12.43], [-4.22, 11.77, 12.39], [4.38, 0.23, 12.46], [4.28, 5.42, 12.66], [0.17, 5.46, 12.54], [2.01, 1.59, 12.52], [-1.08, 2.58, 12.48], [-1.55, 5.54, 12.5], [9.43, 3.78, 12.46], [-2.34, 3.86, 12.51], [-2.35, 8.94, 12.47], [7.02, 9.33, 12.33], [9.02, 5.43, 12.53], [7.99, 1.44, 13.78], [1.56, 10.24, 13.64], [10.89, 0.23, 13.77], [9.1, 0.07, 13.67], [2.26, 6.8, 13.91], [6.66, 6.35, 13.95], [4.78, 10.37, 13.87], [1.17, 5.41, 13.89], [1.53, 2.37, 13.92], [3.96, 4.24, 13.92], [2.24, 4.0, 13.8], [-4.62, 10.83, 13.84], [-0.23, 10.35, 13.74], [4.76, 2.68, 13.9], [-5.56, 9.36, 13.78], [8.41, 6.29, 13.88], [-2.81, 8.05, 13.84], [-4.56, 7.92, 13.82], [8.98, 2.89, 13.88], [-0.19, 2.63, 13.97], [-2.08, 6.44, 13.9], [5.59, 6.45, 15.34], [5.27, 9.5, 15.29], [2.76, 7.73, 15.27], [4.54, 7.88, 15.25], [11.34, 1.07, 15.27], [7.02, 1.47, 15.26], [2.02, 9.35, 15.14], [-1.22, 10.36, 15.23], [5.26, 1.69, 15.27], [-4.05, 11.65, 15.27], [4.53, 0.05, 15.2], [4.52, 5.04, 15.36], [0.2, 5.43, 15.33], [2.03, 1.5, 15.34], [-1.24, 2.53, 15.33], [-1.57, 5.58, 15.33], [9.54, 3.77, 15.31], [-2.29, 3.96, 15.3], [-2.26, 8.92, 15.28], [7.03, 9.33, 15.25], [8.86, 5.4, 15.33], [8.01, 1.46, 16.69], [1.54, 10.18, 16.64], [10.83, 0.21, 16.7], [9.06, 0.03, 16.67], [2.24, 6.88, 16.72], [6.57, 6.44, 16.77], [4.76, 10.36, 16.73], [1.21, 5.42, 16.74], [1.53, 2.35, 16.76], [4.02, 4.15, 16.77], [2.25, 3.98, 16.74], [-4.55, 10.77, 16.7], [-0.22, 10.34, 16.67], [4.77, 2.54, 16.72], [-5.58, 9.32, 16.7], [8.34, 6.26, 16.75], [-2.77, 8.07, 16.71], [-4.54, 7.88, 16.73], [9.04, 2.91, 16.74], [-0.24, 2.51, 16.77], [-2.05, 6.45, 16.76], [5.57, 6.45, 18.21], [5.24, 9.5, 18.18], [2.76, 7.7, 18.17], [4.52, 7.88, 18.2], [11.33, 1.06, 18.15], [7.02, 1.47, 18.14], [2.02, 9.31, 18.11], [-1.22, 10.36, 18.12], [5.25, 1.64, 18.14], [-4.04, 11.61, 18.14], [4.53, 0.02, 18.11], [4.54, 5.0, 18.2], [0.21, 5.42, 18.17], [2.02, 1.46, 18.17], [-1.24, 2.51, 18.2], [-1.56, 5.57, 18.2], [9.55, 3.76, 18.19], [-2.28, 3.95, 18.22], [-2.26, 8.91, 18.15], [7.01, 9.33, 18.15], [8.81, 5.37, 18.18], [8.02, 1.45, 19.57], [1.53, 10.15, 19.57], [10.82, 0.2, 19.58], [9.05, 0.01, 19.61], [2.25, 6.82, 19.6], [6.57, 6.44, 19.64], [4.73, 10.35, 19.61], [1.2, 5.39, 19.6], [1.52, 2.33, 19.6], [4.04, 4.12, 19.63], [2.26, 3.95, 19.65], [-4.55, 10.74, 19.57], [-0.23, 10.34, 19.56], [4.75, 2.5, 19.58], [-5.6, 9.32, 19.6], [8.32, 6.24, 19.61], [-2.78, 8.04, 19.58], [-4.56, 7.87, 19.63], [9.04, 2.9, 19.63], [-0.25, 2.49, 19.64], [-2.04, 6.42, 19.64], [-4.34, 10.38, 3.75], [1.07, 0.98, 3.79], [-0.26, 3.34, 3.79], [-1.61, 5.68, 3.81], [-2.97, 8.02, 3.81], [-1.63, 10.46, 3.74], [3.86, 0.96, 3.74], [2.43, 3.33, 3.83], [1.07, 5.68, 3.63], [-0.25, 8.04, 3.77], [1.1, 10.44, 3.74], [6.5, 0.96, 3.74], [5.14, 3.34, 3.75], [3.77, 5.7, 3.78], [2.43, 8.07, 3.77], [3.83, 10.45, 3.76], [9.27, 1.03, 3.8], [7.91, 3.37, 3.78], [6.52, 5.68, 3.8], [5.16, 8.06, 3.83], [6.54, 10.41, 3.79], [11.98, 1.02, 3.63], [10.61, 3.36, 3.8], [9.27, 5.69, 3.65], [7.9, 8.02, 3.77], [-2.99, 9.62, 5.96], [2.44, 0.22, 5.96], [1.09, 2.54, 6.0], [-0.24, 4.9, 5.98], [-1.61, 7.25, 5.96], [-0.27, 9.62, 5.96], [5.15, 0.22, 6.0], [3.8, 2.54, 5.99], [2.45, 4.9, 6.0], [1.12, 7.25, 5.98], [2.45, 9.62, 5.97], [7.9, 0.22, 5.93], [6.54, 2.56, 5.96], [5.15, 4.89, 5.98], [3.79, 7.26, 6.01], [5.17, 9.62, 6.02], [10.62, 0.19, 5.97], [9.25, 2.59, 6.0], [7.88, 4.93, 5.99], [6.52, 7.26, 6.01], [-5.7, 9.62, 5.97], [-0.28, 0.2, 5.98], [-1.64, 2.55, 5.95], [-3.0, 4.93, 5.99], [-4.37, 7.27, 5.96], [-1.64, 8.8, 8.13], [-3.01, 11.21, 8.14], [1.74, 1.53, 9.56], [1.14, 4.01, 8.24], [-0.26, 6.46, 8.15], [1.09, 8.82, 8.14], [-0.19, 11.25, 8.13], [5.15, 1.79, 8.17], [3.79, 4.09, 8.18], [2.4, 6.41, 8.37], [3.78, 8.81, 8.19], [2.47, 11.19, 8.14], [7.91, 1.79, 8.18], [6.52, 4.12, 8.18], [5.14, 6.44, 8.19], [6.5, 8.83, 8.22], [5.14, 11.15, 8.32], [10.62, 1.79, 8.21], [9.25, 4.16, 8.23], [7.89, 6.52, 8.26], [-4.37, 8.84, 8.23], [-5.73, 11.22, 8.14], [-0.36, 1.75, 8.15], [-1.63, 4.14, 8.14], [-3.06, 6.53, 8.2], [-0.29, 8.0, 10.3], [-1.44, 10.39, 10.16], [4.06, 0.86, 10.38], [0.96, 5.59, 10.59], [2.31, 7.96, 10.66], [1.17, 10.36, 10.34], [6.76, 0.96, 10.45], [5.22, 3.25, 10.39], [3.75, 5.48, 10.5], [5.06, 7.97, 10.34], [3.78, 10.35, 10.67], [9.31, 0.98, 10.33], [7.94, 3.36, 10.43], [6.52, 5.67, 10.38], [7.87, 8.13, 10.5], [6.53, 10.38, 10.45], [11.88, 0.92, 10.48], [10.7, 3.4, 10.44], [9.2, 5.81, 10.51], [-2.96, 8.25, 10.55], [-4.41, 10.58, 10.32], [-0.21, 3.18, 10.32], [-1.69, 5.81, 10.25], [2.4, 3.27, 11.33]]}, "run_times": ["search for forms and paths on the learned potential PET-MAD, 29 runs (107 to 294 atoms): 2 to 2,344 s each on 8 vCPUs (AMD EPYC, AMD EPYC 9755, Intel Xeon).", "search for forms and paths on the learned potential PET-MAD, 4 runs (292 to 294 atoms): 70 to 19,195 s each on 16 vCPUs (AMD EPYC, AMD EPYC 9755, Intel Xeon).", "force constants on the learned potential PET-MAD, from which DFT's optimiser starts, 27 runs (292 to 294 atoms): 97 to 1,520 s each on 8 vCPUs (AMD EPYC, AMD EPYC 9755, Intel Xeon).", "r²SCAN relaxations of forms, paths and saddles in the DFT code, 36 runs (292 to 294 atoms): 13 to 446 s each on one H100.", "r²SCAN single point, with a search for lower electronic states, in the DFT code, 22 runs (107 to 294 atoms): 41 to 128 s each on one H100.", "PBEsol stresses of the perfect crystal, for its lattice, in the DFT code (1 atoms): 5 s on 16 vCPUs (AMD EPYC).", "PBEsol single point, with a search for lower electronic states, in the DFT code, 10 runs (107 to 294 atoms): 22 to 55 s each on one H100.", "RPBE stresses of the perfect crystal, for its lattice, in the DFT code (1 atoms): 5 s on 16 vCPUs (AMD EPYC).", "RPBE single point, with a search for lower electronic states, in the DFT code, 10 runs (107 to 294 atoms): 25 to 55 s each on one H100.", "r²SCAN single point, with a search for lower electronic states, in the DFT code, 2 runs (108 to 293 atoms): 49 to 99 s each on one H200.", "PBEsol single point, with a search for lower electronic states, in the DFT code, 2 runs (108 to 293 atoms): 20 to 51 s each on one H200.", "RPBE single point, with a search for lower electronic states, in the DFT code, 2 runs (108 to 293 atoms): 27 to 45 s each on one H200.", "r²SCAN relaxations of forms, paths and saddles in the DFT code, 6 runs (107 to 108 atoms): 356 to 1,026 s each on 8 vCPUs (AMD EPYC 9755, Intel Xeon)."]}